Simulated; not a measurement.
{"material": "amorphous Sb₅Se₄₈Te₄₇", "nominal_atomic_percent": {"Sb": 5.0, "Se": 48.0, "Te": 47.0}, "how_its_cells_were_made": "A learned potential (a NEP) cooled 6 melts of about 99 atoms (starting temperature 1200 K) at 0.7 K/ps, under 0.3 GPa, and another, PET-MAD, annealed them. VASP, in r²SCAN+rVV10 without spin, then relaxed each glass's atoms and volume at 0 K. The melts were cooled under a load, which was chosen to bring six trial glasses near their measured densities. So fast a quench leaves more disorder than a real glass has, and the composition may really crystallise or unmix.", "cell": "Number 4 of 6. One cell's values scatter about the glass's.", "atoms_in_the_cell": {"Sb": 6, "Se": 48, "Te": 47}, "structure": {"method": "A learned potential's quench, last relaxed in r²SCAN+rVV10 by our DFT code.", "cubic_cell_side_angstrom": 14.933, "positions_angstrom": {"Sb": [[9.91, 4.5, 3.35], [13.2, 10.9, 10.92], [11.39, 8.32, 12.76], [7.91, 6.37, 11.18], [6.58, 13.67, 13.49], [0.82, 1.37, 5.31]], "Se": [[0.32, 7.77, 5.64], [8.87, 2.5, 1.96], [8.11, 4.78, 14.16], [14.0, 14.42, 5.89], [12.29, 12.96, 9.54], [5.35, 14.56, 2.25], [1.84, 10.89, 0.67], [9.13, 1.36, 13.05], [11.25, 10.96, 12.7], [1.43, 11.2, 9.32], [11.69, 11.49, 5.63], [10.0, 10.1, 6.4], [11.34, 2.67, 10.11], [2.1, 1.89, 1.75], [7.99, 7.93, 8.98], [8.61, 8.02, 3.78], [8.57, 11.27, 7.87], [14.37, 8.95, 13.16], [0.09, 5.56, 8.27], [5.73, 0.63, 0.21], [9.6, 2.95, 5.59], [3.91, 5.45, 1.36], [13.07, 5.44, 11.9], [12.1, 3.75, 1.83], [0.31, 14.69, 11.73], [2.48, 14.26, 4.85], [12.35, 5.68, 5.05], [5.35, 6.5, 11.01], [14.25, 7.01, 1.99], [6.3, 2.29, 11.94], [12.04, 14.57, 11.31], [8.53, 8.45, 12.66], [8.76, 11.59, 3.08], [11.61, 8.52, 10.11], [1.69, 10.84, 3.05], [3.34, 3.87, 13.34], [7.6, 2.69, 10.03], [2.9, 11.31, 12.67], [9.21, 13.43, 14.8], [14.64, 3.04, 13.58], [5.3, 0.64, 7.12], [11.44, 9.18, 0.89], [14.3, 11.22, 3.49], [1.92, 9.48, 5.83], [9.55, 6.19, 0.42], [3.08, 4.56, 6.76], [9.34, 4.59, 7.24], [6.55, 5.96, 6.82]], "Te": [[2.98, 7.51, 2.5], [3.9, 2.97, 11.1], [1.16, 1.04, 14.01], [13.83, 13.63, 2.74], [5.86, 2.84, 4.22], [4.63, 6.19, 13.68], [12.21, 0.93, 0.95], [5.88, 11.34, 14.83], [13.7, 11.17, 7.27], [8.61, 11.04, 0.54], [11.89, 1.13, 5.79], [2.63, 14.46, 2.28], [4.58, 9.61, 11.41], [6.42, 11.47, 10.47], [3.78, 13.66, 12.44], [8.93, 9.98, 10.23], [3.2, 3.55, 4.42], [1.76, 1.75, 7.94], [14.17, 9.91, 0.61], [1.71, 7.21, 10.79], [12.08, 2.14, 13.43], [12.72, 13.07, 0.16], [6.09, 9.63, 5.39], [4.6, 11.41, 6.87], [13.37, 3.33, 6.87], [8.06, 0.4, 9.12], [9.48, 14.39, 11.49], [6.73, 3.85, 1.42], [13.71, 8.45, 7.64], [14.27, 4.54, 2.79], [4.89, 9.5, 2.84], [12.02, 7.91, 3.04], [6.96, 5.53, 4.28], [14.85, 12.56, 12.97], [13.79, 2.03, 9.31], [4.2, 6.87, 6.42], [10.9, 6.71, 6.81], [0.34, 4.66, 10.56], [7.76, 7.86, 1.41], [8.81, 13.93, 5.59], [11.45, 5.23, 9.98], [8.94, 14.16, 2.78], [6.04, 13.78, 5.49], [1.87, 13.8, 8.39], [2.11, 7.72, 13.44], [4.45, 14.36, 9.34], [2.92, 9.41, 8.31]]}}, "density": {"method": "The volume that VASP's r²SCAN+rVV10 gave after the learned potential's quench.", "known_error": "It was about 4% under the measured density in 32 chalcogenide glasses and films.", "g_per_cm3": 5.24}, "thermal_conductivity": {"method": "Calculated by the harmonic theory of Allen and Feldman, in r²SCAN+rVV10 without spin, by our plane-wave PAW DFT code. That relaxed the cell's atoms again at its volume, to 0.003 eV/Å, and found its force constants by perturbation theory, at 300 eV and Γ. They were interpolated to 4×4×4 wavevectors. The long-ranged forces of the Born charges are left out in this cell, where the filled and empty levels at that k-point, which may be a defect's, lie within 0.5 eV, and the levels there are smeared by 0.05 eV. A mode's diffusivity sums its couplings to the others by the heat flux, and we gave that sum's delta function a Gaussian's standard deviation of 0.29 meV, which is four spacings of the lower half of the modes. The modes have Bose–Einstein statistics, and the structure is frozen at every temperature. Anharmonicity, the long free paths of sound waves, any electrons' heat and a film's interfaces are left out.", "known_error": "It usually reads low, and it failed its check on changes. For about 35 chalcogenide glasses and films at room temperature, it gave a median of about 0.75 of the measured value, and 0.6 to 1.15 for eight in ten. Most bulk selenides read about 0.7, as did Ge₂Sb₂Te₅, the best-measured film, while one laboratory's films and two Te-rich glasses mostly read high. It followed the changes among bulk Ge–Ga–Se glasses, but among like tellurides it did worse than assuming none. Other temperatures are unchecked, and many such glasses soften or crystallise below 600 K.", "cautions": ["Some of these results are doubtful; see the notes after them."], "at_300_k_w_per_m_k": 0.144, "along_x_y_and_z_at_300_k_w_per_m_k": [0.145, 0.139, 0.148], "by_temperature_w_per_m_k": {"100 K": 0.136, "150 K": 0.141, "200 K": 0.143, "250 K": 0.144, "300 K": 0.144, "400 K": 0.145, "500 K": 0.145, "600 K": 0.145}, "notes_on_the_results": {"cautions": ["In this cell, some interpolated modes away from Γ are imaginary, and are left out."]}}, "run_times": ["r²SCAN+rVV10 relaxation, perturbation theory and Allen–Feldman sums in our DFT code (101 atoms): 3,517 s on 16 vCPUs (AMD EPYC)."]}